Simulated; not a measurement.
{"formula": "VRu3", "space_group": "P6_3/mmc", "property": "optical response and colour of a metal", "method": {"name": "r²SCAN", "program": "dft", "known_error": "In our tests on 21 metals, its reflectance near 633 nm missed the measured one by 4 percentage points in the median, but by 19 to 28 in copper, TiN and AuAl₂, and in an earlier test by 38 in VN."}, "notes": ["The spectrum is that of independent particles, without local fields or spin–orbit coupling. The free electrons' damping isn't calculated, but taken as 0.1 eV. The transitions between bands are smeared by 0.1 eV, and their lifetimes, which would smooth peaks and dips, are left out.", "A reflectance is a flat surface's at normal incidence, and the colour is that of its mirror reflection in daylight. They and ε are means over polarisations. The film is free-standing and has that mean ε, and the sunlight is AM1.5G. The sphere is far smaller than the wavelength, and a value for a range is a mean over photon energy. The dip is the lowest clear local minimum from 390 to 750 nm, and its place is only rough.", "These are the figures of the magnetic order that is given, and can change much with that order. The plasma energy and colour can be far off if the moments are false.", "The lowest plasmon is taken as the first energy at which ε₁ rises through zero with an ε₂ under 2, or under 5 if that zero is sharp. The strongest peak of energy loss can lie far higher. Over 8 eV ε₁ often grazes zero, so the plasmon can be many eV wide, and another zero could have counted. Its energy hasn't been tested against measurement."], "caution": "The crystal's structure or ground state is in some doubt; see the notes after the results.", "structure": {"cell": {"a": 5.415, "c": 4.234}, "sites": [["V", "2c", "1/3", "2/3", 0.25], ["Ru", "6h", 0.8307, 0.6614, 0.25]], "relaxed_in": "r²SCAN", "starting_structure": "a calculated one from the Materials Project"}, "values": {"unscreened_plasma_energy_of_free_electrons_eV": 5.59, "least_unscreened_plasma_energy_over_polarisations_eV": 4.89, "polarisation_of_plasmon_and_onset": "along c", "lowest_plasmon_eV": 10.81, "interband_onset_eV": null, "reflectance_percent": {"450 nm": 71, "550 nm": 67, "633 nm": 65, "650 nm": 64}, "permittivity_at_633_nm": {"ε1": 9.5, "ε2": 48}, "dip_in_reflectance": {"wavelength_nm": 720, "reflectance_percent": 64}, "interband_ε2": {"0.5 eV": 99, "0.75 eV": 69, "1 eV": 55, "1.25 eV": 48, "1.5 eV": 49, "2 eV": 49, "3 eV": 34, "5 eV": 10}, "colour_CIELAB": {"L*": 86, "a*": -1, "b*": -3, "C*": 3}, "sunlight_absorbed_by_an_opaque_piece_percent": 31, "daylight_through_a_10_nm_film_percent": 7, "width_of_hyperbolic_range_eV": 0.0, "absorption_of_a_small_sphere_in_water_um2_per_um3": {"400 to 700 nm": 5.7, "700 to 1350 nm": 2.8}, "mean_interband_ε2_from_800_to_2500_nm": 60}, "ground_state": {"method": "r²SCAN", "program": "dft", "energy_above_hull_meV_per_atom": 71, "magnetic_order": "ferromagnetic"}, "notes_on_the_results": {"notes": ["The free electrons' plasma energy is 5.59 eV (4.9 across c and 6.8 along c). The plasmon is given for light polarised along c, where the crystal conducts best. That polarisation's ε₁ first rises through zero at 1.70 eV, but with an ε₂ of 42 that is too damped to count as a plasmon. The lowest zero that is sharp, or has little loss, is the plasmon at 10.81 eV.", "For light polarised along c, the ε₂ of the transitions between bands is already over 1 at 0.3 eV, the lowest energy that is looked at, so no onset is given. A clear window, in which it stays under 1 just above the plasmon, is looked for only where the plasmon lies under 5 eV.", "The absorption of a small sphere of it in water has no strong, clear peak between 0.5 and 5 eV, but rises to 34 μm² per μm³ by 5 eV. The sphere's plasmon needs ε₁ near −3.5 and a small ε₂.", "From 0.92 eV to 1.70 eV, ε₁ is negative for one polarisation and positive for another, and that is the widest of several such stretches. But to count as hyperbolic it has to be larger in size than ε₂ in both, and no such range is 0.05 eV wide. Within that stretch it comes nearest at 1.32 eV, where ε is 11 + 54i across c and −12 + 44i along c.", "The remaining notes are on the crystal's structure and ground state.", "DFT often gives a metal weak moments that the real one lacks, so this one's may not be real."]}, "run_times": {"this_property": ["r²SCAN single point with independent-particle optics (8 atoms, 972 k-points, 139 bands, k·p interpolation between the k-points, spin-polarised): 2.5 min on 4 vCPUs (AMD EPYC)."]}}